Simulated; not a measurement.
{"formula": "La3AgIn2", "space_group": "P-3m1", "property": "electric field gradients and quadrupole couplings", "method": {"name": "r²SCAN", "program": "dft", "known_error": "In our tests on 74 crystals, none a known magnet or with a U, 83 quadrupole couplings lay typically 10% from the measured ones, but small ones can be far off, and in four salts with nearly degenerate d orbitals Fe's Mössbauer splittings were mostly 1.6 to 3 times too large."}, "notes": ["The gradients are for atoms at rest. Vzz is the tensor's principal value of largest size. A coupling is the size of eQVzz/h, for the isotope's tabulated quadrupole moment Q (Stone, IAEA, INDC(NDS)-0833, 2021). A site's number counts its element's sites in the structure's order.", "Spin–orbit coupling is left out, which can move the gradients at and beside In. In our tests it moved some heavy elements' by next to nothing, and Bi's in Bi₂Se₃ by over half.", "At La1, La2, La3 and Ag, a coarser mesh of k-points may change the gradient by up to a quarter, or by 0.04 × 10²¹ V/m² where it is small.", "The gradients are those of the magnetic state, whose order, uneven filling of the orbitals or slight distortion can give a site a gradient or an asymmetry that the structure's symmetry forbids. Where it makes a site's atoms differ, the largest is given. An NQR line leaves out the hyperfine field of that order, which would split it."], "caution": "The crystal's structure or ground state is in some doubt; see the notes after the results.", "values": {"sites": {"La1": {"Vzz_1e21_V_per_m2": -2.15, "asymmetry": 0.0, "isotope": "139La", "quadrupole_coupling_size_MHz": 10.7, "highest_NQR_line_MHz": 2.29}, "La2": {"Vzz_1e21_V_per_m2": -0.04}, "La3": {"Vzz_1e21_V_per_m2": 0.82, "asymmetry": 0.0, "isotope": "139La", "quadrupole_coupling_size_MHz": 4.08, "highest_NQR_line_MHz": 0.873}, "Ag": {"Vzz_1e21_V_per_m2": -0.29, "asymmetry": 0.0}, "In1": {"Vzz_1e21_V_per_m2": -2.29, "asymmetry": 0.0, "Vzz_axis": "along c (towards a neighbouring La)", "isotope": "115In", "quadrupole_coupling_size_MHz": 42.8, "highest_NQR_line_MHz": 7.14}, "In2": {"Vzz_1e21_V_per_m2": -2.1, "asymmetry": 0.0, "Vzz_axis": "along c (towards a neighbouring La)", "isotope": "115In", "quadrupole_coupling_size_MHz": 39.2, "highest_NQR_line_MHz": 6.53}, "In3": {"Vzz_1e21_V_per_m2": 1.3, "asymmetry": 0.0, "Vzz_axis": "along c (towards a neighbouring La)", "isotope": "115In", "quadrupole_coupling_size_MHz": 24.3, "highest_NQR_line_MHz": 4.04}}}, "structure": {"cell": {"a": 5.54, "c": 13.646}, "sites": [["La", "2c", 0, 0, 0.2543], ["La", "2d", "1/3", "2/3", 0.0897], ["La", "2d", "1/3", "2/3", 0.5855], ["Ag", "2d", "1/3", "2/3", 0.3375], ["In", "1a", 0, 0, 0], ["In", "1b", 0, 0, 0.5], ["In", "2d", "1/3", "2/3", 0.8333]], "relaxed_in": "r²SCAN", "starting_structure": "a guess, made by putting other elements into a known structure and scaling its cell"}, "ground_state": {"method": "r²SCAN", "program": "dft", "energy_above_hull_meV_per_atom": 30, "magnetic_order": "ferromagnetic", "kind_of_order_is_decided_in_this_method": false}, "notes_on_the_results": {"notes": ["By Löwdin's projections, In1's p orbital along the axis of Vzz holds 0.73 electrons, and the two across it 0.69 each on average; In2's p orbital along the axis of Vzz holds 0.87 electrons, and the two across it 0.85 each on average; In3's p orbital along the axis of Vzz holds 0.78 electrons, and the two across it 0.79 each on average. These counts move charge from anions to cations, so they compare only between sites with like neighbours, and to about 0.03 electron. In our tests an imbalance of under 0.2 electron followed the gradient poorly.", "At La2 the asymmetry comes out as 0.00, and 139La's coupling and highest NQR line as 0.187 and 0.04 MHz. Only Vzz is given as a value, and it shows only that the gradient is near zero, since in a metal so small a one may be mostly the k-mesh's noise.", "The remaining notes are on the crystal's structure and ground state.", "Another structure of this formula, one from Alexandria in space group P4/mmm, lies 10 meV per atom below the crystal.", "The magnetic order is undecided, since the lowest states are too close to rank with confidence. DFT often gives a metal weak moments that the real one lacks, so this one's may not be real."]}, "run_times": {"this_property": ["r²SCAN single point with electric field gradients, 2 runs (12 atoms, spin-polarised): 47 s (243 k-points) and 54 s (576 k-points) on 16 vCPUs (Intel Xeon).", "r²SCAN single point (12 atoms, 243 k-points, spin-polarised): 61 s on 16 vCPUs (Intel Xeon).", "Together these used 43 vCPU-minutes."]}}